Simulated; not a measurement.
{"material": "Tl(0001) on Ti-ended Ti₃SiC₂(0001) (312 MAX structure)", "family": "metal films on conducting carbides and nitrides", "design": {"metal": "Tl(0001)", "substrate": "Ti3SiC2(0001):Ti"}, "interface": "Tl(0001) on Ti-ended Ti₃SiC₂(0001) (312 MAX structure)", "metal_structure": "hcp", "model": "A clean film on a clean face, at 0 K. It is strained to a common cell with at least six of its atoms to a layer, and never to a smaller one or a multiple of that, even where the two lattices match, so it usually meets the face at many different sites. The work of adhesion is the work to part them, or twice the metal's surface energy if that is less. The contact angle follows from it by the Young–Dupré equation.", "method": "r²SCAN+rVV10 with PAW at 450 eV, in the DFT code. The learned potential PET-MAD searched for the face's reconstruction and the film's placing, and DFT relaxed the lowest that it found, with the ceramic's lower half held and the film's outer layers rigid. There is no dipole correction. Each material's crystal and surface energy, and an insulator's band edges, were calculated once beforehand, and aren't among this design's timed runs.", "check_against_measurements": {"summary": "The work of adhesion was compared with published wetting, mostly read at second hand (Samsonov 1980, Xiao 1996, Nicholas 1998, Frage 2002, and others). Nearly all is of liquid drops, whose works were divided by 0.78, the median ratio of the liquids' measured tensions to the calculated surface energies. Only six pairs on these crystals were scored, too few for a verdict. Changes between Ag, Cu, Co and Ni on TiN were 0.89 J/m² off, against 1.68 for predicting none. The one change of substrate was 2.7 J/m² off, against a single doubtful angle for Co on ZrN, so the least change is supported only for a change of metal. On TiN and TiC, Ag, Cu, Co and Sn came out 0.5 to 1.2 J/m² too high. Pairs that reacted in the laboratory or were disputed were left out, though some are allowed here, such as Co on TiC. The angle was not scored, and the height is unchecked. Those six are all on the rock salt structure. Two that were found later, Cu on Mo₂C and Ag on Ti₂SnC, were missed by 0.1 and 0.2 J/m². The second was calculated to wet fully, so its value is just twice silver's surface energy. The other structures are unchecked, as are films of Sb, Bi and compounds.", "properties": {"work of adhesion": {"bar": "missed, with an error in a change of 1.30 J/m² where at most 0.45 was allowed, on 4 independent changes where 8 were needed", "least_change_taken_as_resolved": "1.5 J/m²"}}}, "warnings": ["This face's ending names its highest atoms, or an ionic crystal's highest cation, which needn't make up its whole outer plane."], "work_of_adhesion_J_per_m2": 0.94, "work_to_part_J_per_m2": 2.38, "work_to_part_before_sides_relax_J_per_m2": 2.58, "work_to_part_by_PET_MAD_J_per_m2": 2.13, "given_back_as_sides_relax_J_per_m2": {"film": 0.19, "ceramic": 0.01}, "contact_angle_degrees": 0, "metal_surface_energy_J_per_m2": 0.47, "ceramic_surface_energy_mean_of_both_faces_J_per_m2": 3.21, "first_layer_above_highest_ceramic_atom_angstrom": 2.48, "first_layer_to_nearest_ceramic_atom": {"Tl–Ti": {"least_angstrom": 2.77, "mean_angstrom": 2.86, "film_atoms": 7, "film_atoms_near_the_least": 7, "near_means_within_angstrom": 0.35}, "Tl–C": {"least_angstrom": 3.54, "mean_angstrom": 3.7, "film_atoms": 7, "film_atoms_near_the_least": 7, "near_means_within_angstrom": 0.35}, "Tl–Si": {"least_angstrom": 9.25, "mean_angstrom": 9.33, "film_atoms": 7, "film_atoms_near_the_least": 7, "near_means_within_angstrom": 0.35}}, "in_the_top_angstrom_of_a_cell_of_the_bare_face": "1 Ti", "area_angstrom2": 73.1, "film_principal_strains": [-0.005, -0.005], "angle_as_laid_between_film_shortest_in_plane_bond_and_face_shortest_repeat_degrees": 19.1, "k_mesh": [3, 3, 1], "crystals": ["Ti₃SiC₂ is indexed in P63/mmc, with a = 3.062 Å, c = 17.650 Å, as DFT relaxed it. It started from the Crystallography Open Database's entry 9009647, which PET-MAD relaxed first."], "structure_relaxed_by_PET_MAD": {"cell_angstrom": [[-4.592, -7.954, 0.0], [9.185, 0.0, 0.0], [0.0, 0.0, 37.6]], "elements": ["Ti", "Ti", "Ti", "Ti", "Ti", "Ti", "Ti", "Ti", "Ti", "C", "C", "C", "C", "C", "C", "C", "C", "C", "Ti", "Ti", "Ti", "Ti", "Ti", "Ti", "Ti", "Ti", "Ti", "C", "C", "C", "C", "C", "C", "C", "C", "C", "Ti", "Ti", "Ti", "Ti", "Ti", "Ti", "Ti", "Ti", "Ti", "Si", "Si", "Si", "Si", "Si", "Si", "Si", "Si", "Si", "Ti", "Ti", "Ti", "Ti", "Ti", "Ti", "Ti", "Ti", "Ti", "C", "C", "C", "C", "C", "C", "C", "C", "C", "Ti", "Ti", "Ti", "Ti", "Ti", "Ti", "Ti", "Ti", "Ti", "C", "C", "C", "C", "C", "C", "C", "C", "C", "Ti", "Ti", "Ti", "Ti", "Ti", "Ti", "Ti", "Ti", "Ti", "Si", "Si", "Si", "Si", "Si", "Si", "Si", "Si", "Si", "Tl", "Tl", "Tl", "Tl", "Tl", "Tl", "Tl", "Tl", "Tl", "Tl", "Tl", "Tl", "Tl", "Tl", "Tl", "Tl", "Tl", "Tl", "Tl", "Tl", "Tl", "Tl", "Tl", "Tl", "Tl", "Tl", "Tl", "Tl"], "positions_angstrom": [[6.106, -1.771, 21.257], [-0.026, -1.743, 21.212], [3.043, -1.804, 21.228], [4.601, -4.424, 21.257], [-1.54, -4.406, 21.256], [1.504, -4.413, 21.258], [3.073, -7.053, 21.254], [-3.036, -7.071, 21.221], [-0.003, -7.093, 21.261], [7.63, -0.869, 20.183], [1.528, -0.888, 20.194], [4.578, -0.901, 20.191], [6.118, -3.533, 20.167], [-0.015, -3.524, 20.19], [3.056, -3.56, 20.182], [4.606, -6.186, 20.188], [-1.516, -6.18, 20.188], [1.526, -6.187, 20.218], [-0.006, 0.006, 18.883], [3.064, -0.002, 18.886], [6.114, 0.002, 18.895], [-1.542, -2.648, 18.886], [1.525, -2.657, 18.884], [4.589, -2.659, 18.888], [-3.059, -5.298, 18.888], [-0.001, -5.301, 18.896], [3.059, -5.307, 18.894], [6.116, -1.767, 17.589], [-0.005, -1.768, 17.59], [3.057, -1.771, 17.59], [4.588, -4.424, 17.589], [-1.532, -4.419, 17.59], [1.528, -4.422, 17.593], [3.056, -7.072, 17.593], [-3.063, -7.072, 17.591], [-0.004, -7.07, 17.593], [7.648, -0.883, 16.489], [1.527, -0.884, 16.49], [4.587, -0.884, 16.489], [6.119, -3.535, 16.487], [-0.004, -3.534, 16.489], [3.057, -3.537, 16.489], [4.589, -6.187, 16.489], [-1.534, -6.186, 16.49], [1.527, -6.186, 16.491], [-0.002, -0.002, 14.455], [3.058, 0.002, 14.456], [6.118, 0.001, 14.456], [-1.531, -2.65, 14.456], [1.528, -2.652, 14.455], [4.589, -2.652, 14.456], [-3.065, -5.305, 14.456], [-0.0, -5.304, 14.456], [3.058, -5.304, 14.456], [7.654, -0.884, 12.421], [1.531, -0.884, 12.421], [4.592, -0.884, 12.421], [6.123, -3.535, 12.421], [0.0, -3.535, 12.421], [3.062, -3.535, 12.421], [4.592, -6.186, 12.421], [-1.531, -6.186, 12.421], [1.531, -6.186, 12.421], [6.123, -1.768, 11.312], [-0.0, -1.768, 11.312], [3.062, -1.768, 11.312], [4.592, -4.419, 11.312], [-1.531, -4.419, 11.312], [1.531, -4.419, 11.312], [3.062, -7.07, 11.312], [-3.062, -7.07, 11.312], [-0.0, -7.07, 11.312], [0.0, -0.0, 10.032], [3.062, -0.0, 10.032], [6.123, -0.0, 10.032], [-1.531, -2.652, 10.032], [1.531, -2.652, 10.032], [4.592, -2.652, 10.032], [-3.061, -5.303, 10.032], [0.0, -5.303, 10.032], [3.062, -5.303, 10.032], [7.654, -0.884, 8.748], [1.531, -0.884, 8.748], [4.592, -0.884, 8.748], [6.123, -3.535, 8.748], [-0.0, -3.535, 8.748], [3.062, -3.535, 8.748], [4.592, -6.187, 8.748], [-1.531, -6.187, 8.748], [1.531, -6.187, 8.748], [6.123, -1.768, 7.644], [-0.0, -1.768, 7.644], [3.061, -1.768, 7.644], [4.592, -4.419, 7.644], [-1.531, -4.419, 7.644], [1.53, -4.419, 7.644], [3.061, -7.07, 7.644], [-3.062, -7.07, 7.644], [-0.0, -7.07, 7.644], [9.183, -0.002, 5.5], [3.06, -0.002, 5.5], [6.122, -0.002, 5.5], [7.652, -2.653, 5.5], [1.529, -2.653, 5.5], [4.591, -2.653, 5.5], [6.122, -5.304, 5.5], [-0.002, -5.304, 5.5], [3.06, -5.304, 5.5], [-1.625, -12.532, 23.761], [1.566, -11.435, 23.795], [4.175, -13.585, 23.752], [2.132, -8.129, 23.772], [0.619, -14.871, 23.882], [8.138, -8.841, 23.858], [5.038, -10.434, 23.886], [6.838, -10.556, 26.534], [0.882, -9.458, 26.49], [3.484, -11.743, 26.486], [-3.06, -13.985, 26.382], [0.192, -12.834, 26.492], [2.803, -15.065, 26.506], [4.108, -8.358, 26.551], [-0.526, -11.03, 29.342], [2.754, -9.894, 29.342], [5.378, -12.166, 29.342], [3.41, -6.485, 29.342], [2.098, -13.302, 29.342], [9.314, -7.621, 29.342], [6.034, -8.757, 29.342], [8.002, -9.136, 32.1], [2.098, -8.0, 32.1], [4.722, -10.272, 32.1], [-1.838, -12.545, 32.1], [1.442, -11.409, 32.1], [4.066, -13.681, 32.1], [5.378, -6.864, 32.1]]}, "structure_relaxed_by_DFT": {"cell_angstrom": [[-4.592, -7.954, 0.0], [9.185, 0.0, 0.0], [0.0, 0.0, 37.6]], "elements": ["Ti", "Ti", "Ti", "Ti", "Ti", "Ti", "Ti", "Ti", "Ti", "C", "C", "C", "C", "C", "C", "C", "C", "C", "Ti", "Ti", "Ti", "Ti", "Ti", "Ti", "Ti", "Ti", "Ti", "C", "C", "C", "C", "C", "C", "C", "C", "C", "Ti", "Ti", "Ti", "Ti", "Ti", "Ti", "Ti", "Ti", "Ti", "Si", "Si", "Si", "Si", "Si", "Si", "Si", "Si", "Si", "Ti", "Ti", "Ti", "Ti", "Ti", "Ti", "Ti", "Ti", "Ti", "C", "C", "C", "C", "C", "C", "C", "C", "C", "Ti", "Ti", "Ti", "Ti", "Ti", "Ti", "Ti", "Ti", "Ti", "C", "C", "C", "C", "C", "C", "C", "C", "C", "Ti", "Ti", "Ti", "Ti", "Ti", "Ti", "Ti", "Ti", "Ti", "Si", "Si", "Si", "Si", "Si", "Si", "Si", "Si", "Si", "Tl", "Tl", "Tl", "Tl", "Tl", "Tl", "Tl", "Tl", "Tl", "Tl", "Tl", "Tl", "Tl", "Tl", "Tl", "Tl", "Tl", "Tl", "Tl", "Tl", "Tl", "Tl", "Tl", "Tl", "Tl", "Tl", "Tl", "Tl"], "positions_angstrom": [[6.112, -1.774, 21.243], [-0.019, -1.739, 21.213], [3.049, -1.798, 21.227], [4.61, -4.425, 21.246], [-1.534, -4.397, 21.243], [1.515, -4.408, 21.251], [3.083, -7.052, 21.252], [-3.031, -7.07, 21.223], [0.004, -7.086, 21.257], [7.637, -0.867, 20.196], [1.533, -0.884, 20.196], [4.585, -0.896, 20.199], [6.123, -3.532, 20.171], [-0.009, -3.519, 20.195], [3.062, -3.554, 20.193], [4.612, -6.183, 20.191], [-1.513, -6.176, 20.202], [1.533, -6.183, 20.22], [0.001, 0.008, 18.87], [3.068, -0.001, 18.873], [6.119, 0.005, 18.882], [-1.536, -2.646, 18.871], [1.528, -2.654, 18.87], [4.593, -2.655, 18.875], [-3.056, -5.298, 18.874], [0.004, -5.3, 18.88], [3.063, -5.304, 18.88], [6.122, -1.764, 17.611], [-0.0, -1.765, 17.612], [3.061, -1.767, 17.614], [4.593, -4.419, 17.61], [-1.528, -4.416, 17.612], [1.532, -4.419, 17.616], [3.061, -7.068, 17.616], [-3.058, -7.069, 17.613], [0.001, -7.067, 17.617], [7.653, -0.881, 16.51], [1.533, -0.883, 16.508], [4.591, -0.882, 16.51], [6.125, -3.534, 16.507], [0.001, -3.535, 16.508], [3.062, -3.534, 16.51], [4.592, -6.187, 16.509], [-1.529, -6.183, 16.511], [1.533, -6.186, 16.513], [0.011, -0.009, 14.457], [3.062, 0.011, 14.457], [6.111, -0.003, 14.458], [-1.525, -2.637, 14.457], [1.52, -2.652, 14.457], [4.599, -2.656, 14.457], [-3.072, -5.31, 14.457], [0.009, -5.31, 14.459], [3.065, -5.292, 14.458], [7.654, -0.884, 12.421], [1.531, -0.884, 12.421], [4.592, -0.884, 12.421], [6.123, -3.535, 12.421], [0.0, -3.535, 12.421], [3.062, -3.535, 12.421], [4.592, -6.186, 12.421], [-1.531, -6.186, 12.421], [1.531, -6.186, 12.421], [6.123, -1.768, 11.312], [-0.0, -1.768, 11.312], [3.062, -1.768, 11.312], [4.592, -4.419, 11.312], [-1.531, -4.419, 11.312], [1.531, -4.419, 11.312], [3.062, -7.07, 11.312], [-3.062, -7.07, 11.312], [-0.0, -7.07, 11.312], [0.0, -0.0, 10.032], [3.062, -0.0, 10.032], [6.123, -0.0, 10.032], [-1.531, -2.652, 10.032], [1.531, -2.652, 10.032], [4.592, -2.652, 10.032], [-3.061, -5.303, 10.032], [0.0, -5.303, 10.032], [3.062, -5.303, 10.032], [7.654, -0.884, 8.748], [1.531, -0.884, 8.748], [4.592, -0.884, 8.748], [6.123, -3.535, 8.748], [0.0, -3.535, 8.748], [3.062, -3.535, 8.748], [4.592, -6.187, 8.748], [-1.531, -6.187, 8.748], [1.531, -6.187, 8.748], [6.123, -1.768, 7.644], [-0.0, -1.768, 7.644], [3.061, -1.768, 7.644], [4.592, -4.419, 7.644], [-1.531, -4.419, 7.644], [1.53, -4.419, 7.644], [3.061, -7.07, 7.644], [-3.062, -7.07, 7.644], [-0.0, -7.07, 7.644], [9.183, -0.002, 5.5], [3.06, -0.002, 5.5], [6.122, -0.002, 5.5], [7.652, -2.653, 5.5], [1.529, -2.653, 5.5], [4.591, -2.653, 5.5], [6.122, -5.304, 5.5], [-0.002, -5.304, 5.5], [3.06, -5.304, 5.5], [-1.61, -12.525, 23.721], [1.558, -11.432, 23.713], [4.244, -13.507, 23.699], [2.046, -8.119, 23.714], [0.445, -14.939, 23.782], [8.038, -8.602, 23.75], [5.192, -10.446, 23.804], [6.919, -10.563, 26.392], [0.854, -9.495, 26.335], [3.478, -11.8, 26.35], [-3.067, -14.041, 26.356], [0.183, -12.884, 26.371], [2.694, -15.063, 26.37], [4.09, -8.514, 26.39], [-0.51, -11.019, 29.105], [2.77, -9.882, 29.105], [5.394, -12.155, 29.105], [3.426, -6.474, 29.105], [2.114, -13.291, 29.105], [9.33, -7.61, 29.105], [6.05, -8.746, 29.105], [8.018, -9.125, 31.863], [2.114, -7.989, 31.863], [4.738, -10.261, 31.863], [-1.822, -12.534, 31.863], [1.458, -11.398, 31.863], [4.082, -13.67, 31.863], [5.394, -6.852, 31.863]]}, "work_of_adhesion_is_capped": "The calculated work to part is larger than the metal's own work of cohesion, so the work of adhesion is the latter. The work to part is the interface's, and a margin of under about 0.1 J/m² doesn't settle which would break first.", "notes_on_the_results": {"warnings": ["Relaxed from where they part, the two sides would give 2.50 J/m². The work to part is less, since a side lies lower when it's relaxed as it was first made."]}, "run_times": ["search of a film's placings with PET-MAD (136 atoms): 76 s on 16 vCPUs (AMD EPYC).", "r²SCAN+rVV10 relaxation of a slab, 5 runs (28 to 136 atoms): 39 to 358 s each on 16 vCPUs (AMD EPYC, Intel Xeon)."]}